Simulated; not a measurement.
{"formula": "MgPt3Zn2", "space_group": "P4/mmm", "property": "electric field gradients and quadrupole couplings", "method": {"name": "r²SCAN", "program": "dft", "known_error": "These runs use's own PAW data, which differ from the ground state's."}, "notes": ["The gradients are for atoms at rest. Vzz is the tensor's principal value of largest size. A coupling is the size of eQVzz/h, for the isotope's tabulated quadrupole moment Q (Stone, IAEA, INDC(NDS)-0833, 2021). A site's number counts its element's sites in the structure's order.", "Spin–orbit coupling is left out, which can move the gradients at and beside Pt. In our tests it moved some heavy elements' by next to nothing, and Bi's in Bi₂Se₃ by over half."], "caution": "Some of these results are doubtful; see the notes after them.", "structure": {"cell": {"a": 2.896, "c": 10.426}, "sites": [["Mg", "1a", 0, 0, 0], ["Pt", "1d", 0.5, 0.5, 0.5], ["Pt", "2h", 0.5, 0.5, 0.177], ["Zn", "2g", 0, 0, 0.3377]], "relaxed_in": "r²SCAN", "starting_structure": "a calculated one from the Alexandria database"}, "values": {"sites": {"Mg": {"Vzz_1e21_V_per_m2": -0.78, "asymmetry": 0.0, "isotope": "25Mg", "quadrupole_coupling_size_MHz": 3.76, "highest_NQR_line_MHz": 1.13}, "Pt1": {"Vzz_1e21_V_per_m2": 15.4, "asymmetry": 0.0, "Vzz_axis": "along c"}, "Pt2": {"Vzz_1e21_V_per_m2": 20.7, "asymmetry": 0.0, "Vzz_axis": "along c"}, "Zn": {"Vzz_1e21_V_per_m2": -2.0, "asymmetry": 0.0, "isotope": "67Zn", "quadrupole_coupling_size_MHz": 5.9, "highest_NQR_line_MHz": 1.77}}}, "ground_state": {"method": "r²SCAN", "program": "dft", "energy_above_hull_meV_per_atom": 6, "magnetic_order": "none"}, "notes_on_the_results": {"notes": ["By Löwdin's projections in the DFT code, Pt1's d orbitals hold 9.33 electrons, and dxy + dx²−y² − (dxz + dyz)/2 − dz² is −0.05, with z along the axis of Vzz; Pt2's d orbitals hold 9.35 electrons, and dxy + dx²−y² − (dxz + dyz)/2 − dz² is −0.07, with z along the axis of Vzz. These counts move charge from anions to cations, so they compare only between sites with like neighbours, and to about 0.03 electron. A positive imbalance makes Vzz more positive, but uneven p orbitals, which aren't counted, often outweigh it.", "The gradient at Pt1 and Pt2 is what is left of large parts that cancel.", "At Mg and Zn, a coarser mesh of k-points may change the gradient by up to a quarter, or by 0.04 × 10²¹ V/m² where it is small.", "We haven't compared a gradient at Pt1 and Pt2 with measurement, so the known error doesn't cover it."]}, "run_times": {"this_property": ["r²SCAN single point with electric field gradients (6 atoms, 4,410 k-points): 85 s on 4 vCPUs (Intel Xeon).", "r²SCAN single point with electric field gradients on a coarser k-mesh as a check (6 atoms, 2,048 k-points): 37 s on 4 vCPUs (Intel Xeon).", "r²SCAN single point (6 atoms, 972 k-points): 14 s on 4 vCPUs (AMD EPYC).", "Together these used 9.1 vCPU-minutes."]}}